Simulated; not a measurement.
{"formula": "TiPdSn", "space_group": "F-43m", "property": "spin–orbit splittings at the band edges", "method": {"name": "r²SCAN with spin–orbit coupling", "program": "dft", "known_error": "In our tests on 11 semiconductors with no atom heavier than tellurium, r²SCAN's split-off energies were typically 5% under the measured ones (in Carrier and Wei, arXiv:cond-mat/0403409), while its gaps are usually too narrow, and its spin splittings have had only one test against measurement (Sakano et al., arXiv:1205.3005)."}, "notes": ["The bands, and so the gap, were made self-consistent with spin–orbit coupling, with no atom moved.", "Coordinates of k are in the reciprocal axes of the conventional cell.", "The remaining notes are on the crystal's structure and ground state.", "In an intermetallic compound, boride, carbide or silicide of a transition metal, the gap in r²SCAN can be too wide as well as too narrow."], "structure": {"cell": {"a": 6.17}, "sites": [["Ti", "4a", 0, 0, 0], ["Pd", "4c", 0.25, 0.25, 0.25], ["Sn", "4b", 0.5, 0.5, 0.5]], "relaxed_in": "r²SCAN", "starting_structure": "a calculated one from the Materials Project"}, "values": {"r²SCAN_gap_without_the_coupling_eV": 0.55, "r²SCAN_gap_with_the_coupling_eV": 0.53, "valence_top_at": "Γ", "conduction_bottom_at": "near k = (0.99, 0.01, 0.01)", "valence_split_off_energy_eV": 0.097, "valence_spin_splitting_meV": 0, "conduction_spin_splitting_meV": 8, "conduction_spin_splitting_coefficient_α_eV_Å": 0.19}, "ground_state": {"method": "r²SCAN", "program": "dft", "energy_above_hull_meV_per_atom": 0, "magnetic_order": "none"}, "notes_on_the_results": {"notes": ["Without the coupling, the valence edge at Γ is a threefold level. With it, the edge there is fourfold, counting spins, and a twofold level lies 97 meV lower, which is the split-off energy.", "Without the coupling, the conduction edge isn't a threefold level that lies clear of the other bands, so it gets no split-off energy.", "Spins at the valence edge: the band's two branches lie within 1 meV of each other. At Γ the level is fourfold, or nearly, so no one linear coefficient describes it.", "Spins at the conduction edge: the band's two branches lie 7.5 meV apart. The edge lies 0.025 Å⁻¹ from X, where time reversal makes them meet, and 1.3 meV lower than the band there. Near X they part by 2αk, with a linear coefficient α of 0.19 eV Å across [1 0 0] and next to nothing along it. The spins turn the opposite way to k as k goes round the point, in Dresselhaus's pattern. Their component along any one axis makes up at most 50% of their squared length, with each direction of k weighted by its splitting squared. The points that are equivalent to it, or nearly, have other axes, and over them all the share is 33%. Rashba's pattern makes up 0% of the spins' squared length, with the same weights."]}, "run_times": {"this_property": ["r²SCAN+SOC single point with band energies (3 atoms, 6×6×6 k-mesh, with a search for the band edges over many further k-points): 11 s on 4 vCPUs (AMD EPYC)."]}}